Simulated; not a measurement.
{"film": "amorphous InGaZnO₄ of low density (5.24 g/cm³)", "defect": "an oxygen vacancy", "method": "Plane-wave PAW DFT in VASP 6.6.1, with the potentials In_d, Ga_d_GW, Zn, O and H, at 450 eV, in a periodic amorphous cell of about 72 metal atoms, made self-consistent at the one k-point (¼, ¼, ¼). Each run begins with a rough one in PBEsol, which in a charged cell gives a BRMIX warning, as it starts from neutral atoms. Every run is a single point at a structure that r²SCAN relaxed in our DFT code, in a cell that a learned potential had quenched. A defect's structure is a minimum from a search about one site. It needn't be the lowest there, nor its charge the stable one. The cell has one defect for about 100 O, and a uniform background cancels any charge. Its O are matched to the perfect film's by the least movement, which also names any vacant site, and a distance from the defect is from the nearest of that site and its H. r²SCAN and LAK are meta-GGAs, and HSE06 is a screened hybrid. A hyperfine coupling, as ESR or ENDOR sees it, is between the cell's one unpaired electron and a nucleus, with the atoms at rest, scalar relativity and no spin–orbit coupling. It has an isotropic (Fermi contact) part and a dipolar one, and its principal values include both. The core's polarisation is included for O, and left out for the metals. The nuclear g-factors are 5.586 for ¹H, −0.758 for ¹⁷O, 1.231 for ¹¹⁵In, 1.344 for ⁶⁹Ga and 0.350 for ⁶⁷Zn, from PySCF's table. An atom's spin is that within its own sphere, so the atoms' spins add up to less than one, and H's small sphere holds only about 37% of a neutral H atom's. The spread is the share of the atoms over which the spin lies, by the participation ratio of their spins' sizes. The pattern's standard deviation is that in field of all the ESR lines together, resolved splittings included, from the couplings of all the cell's In, Ga and H, taken as those isotopes, over all directions, at a g of 2 and in a much greater field. It isn't one line's width, and where one nucleus gives most of it, ESR may see separate lines. In, Ga and Zn count as bonded to O within 2.65, 2.35 and 2.5 Å, and to H within 2.45, 2.2 and 2.25, and H to O within 1.3.", "film's_making": "The film is modelled by 8 cubic, periodic and stoichiometric cells of 168 atoms, with no surface and no hydrogen of their own. A learned potential cooled each from a melt, at 10 K/ps from 1,900 to 700 K, in a swollen box that it then released, which left it less dense, with wider voids. r²SCAN relaxed the cells to zero pressure, though a cube keeps a shear stress of about 1 GPa, and aged them: it put a vacancy (neutral, and +2) or a proton at each O, or a hydride beside each metal atom, relaxed, undid that and relaxed again, and kept any form that was over 0.04 eV lower with no O–O or metal–metal bond. A wider search can still find lower ones. A sputtered or ALD film isn't made so, and its structure may differ.", "known_errors": "Such a form is almost never the stable one, and many sites have none. Of about 2,100, 99% lay over the mean of the two neighbouring charges in HSE06, and a neutral H atom by 1.7 to 3.2 eV. In eight small radicals in r²SCAN, each element's largest principal values were on average within 3% of those of PySCF with all electrons. In another, whose spin lies in a p orbital of O, r²SCAN's isotropic part there was 50% too large, and HSE06's 4%. At a Zn with spin in its d shell, the core's term that is left out can exceed the isotropic coupling. In six defects' cells in r²SCAN, four k-points moved the largest isotropic coupling by at most 3%, though in three the gap closed, so a larger cell, which wasn't tried, might not hold the electron so. LAK's and HSE06's values are at r²SCAN's structure, and would differ at their own. No second code has repeated a film.", "lab_check": "Against the largest principal values at ten nuclei, of interstitial Zn in ZnSe, H in CaF₂, muonium in MgO and the radicals ZnH, GaO and InO, HSE06's median miss was 5%, with eight within 30%, which passes our bars of 15% and three quarters. r²SCAN's was 5%, and LAK's 6%. But the only Ga and In among them, in GaO and InO, were 46 and 68% too small in HSE06, 30 and 44% in r²SCAN, and 10 and 12% in LAK. We found no measured coupling of a vacancy, or in a film.", "series": "Hyperfine couplings: oxygen vacancies in amorphous InGaZnO₄ of low density (5.24 g/cm³)", "cell": {"name": "cell 2, site 101", "atoms_with_no_defect": "In24 Ga24 Zn24 O96", "side_Å": 13.11, "film's_density_g/cm³": 5.24}, "charge": "+1", "metals_about_the_vacant_site_in_the_perfect_film": "InGa2Zn", "atoms_within_4_Å_of_the_defect_or_described_below,_by_their_numbers_in_this_cell,_xyz_in_Å": "the vacant site: 0.00 0.00 0.00; Ga 25: -1.21 -0.46 1.26; Ga 32: -0.55 1.55 -1.03; In 13: 2.23 1.24 0.81; O 89: 0.75 2.59 0.14; O 120: -1.90 0.57 -1.91; Zn 56: -0.68 -2.74 -0.60; O 90: -2.79 0.38 0.86; O 113: 1.10 -2.76 0.10; O 96: -1.44 -2.33 1.17; O 133: 1.48 0.53 2.53; O 157: 0.67 2.03 -2.40; O 109: -1.89 2.66 -0.27; O 159: -1.21 -0.18 3.07; O 163: 3.28 0.98 -0.92; Zn 62: 2.29 0.91 -2.73; Zn 51: -0.11 1.36 3.45; O 100: -1.57 -2.64 -2.21; O 102: -1.08 2.77 2.58; Zn 71: -2.55 -1.08 -2.80; Zn 67: -4.26 -0.78 0.67", "electrons": "one more than O²⁻, OH⁻, H⁻ and H₂ need", "spin's_spread": {"r²SCAN": 0.041, "LAK": 0.042, "HSE06": 0.037}, "atom_with_the_most_spin_in_its_sphere": {"r²SCAN": "Ga 25", "LAK": "Ga 25", "HSE06": "Ga 25"}, "nuclei,_which_are_any_H_and_the_atoms_with_the_most_spin_or_contact_density": [{"nucleus": "⁶⁹Ga of atom 25", "neighbours": "O at 1.83, 1.84 and 1.89 Å; nearest metal Zn at 2.99 Å", "from_the_defect_Å": 1.81, "in_the_perfect_film": "O at 1.81, 1.83, 1.87 and 1.89 Å; nearest metal Zn at 2.72 Å", "moved_from_there_Å": 0.08, "spin_in_s,_p_and_d": {"r²SCAN": "0.094 0.105 0.004", "LAK": "0.095 0.103 0.003", "HSE06": "0.096 0.108 0.006"}, "isotropic_coupling_MHz": {"r²SCAN": 1804, "LAK": 1856, "HSE06": 1826}, "principal_values_MHz": {"r²SCAN": [1737, 1738, 1937], "LAK": [1786, 1786, 1997], "HSE06": [1756, 1757, 1964]}}, {"nucleus": "¹⁷O of atom 120", "neighbours_(and_how_many_O_each_metal_has)": "Ga at 1.88 Å (4 O), Zn at 1.98 Å (4 O), In at 2.24 Å (7 O)", "from_the_defect_Å": 2.75, "in_the_perfect_film": "Ga at 1.92 Å (5 O), Zn at 1.97 Å (4 O), In at 2.17 Å (7 O)", "moved_from_there_Å": 0.25, "spin_in_s,_p_and_d": {"r²SCAN": "0.003 0.061 0.000", "LAK": "0.004 0.065 0.000", "HSE06": "0.004 0.056 0.000"}, "isotropic_coupling_MHz": {"r²SCAN": -29.1, "LAK": -31.8, "HSE06": -27.4}, "principal_values_MHz": {"r²SCAN": [-16.9, -17.4, -53.1], "LAK": [-19.8, -20.1, -55.6], "HSE06": [-15.9, -16.3, -49.9]}}, {"nucleus": "¹⁷O of atom 90", "neighbours_(and_how_many_O_each_metal_has)": "Ga at 1.84 Å (3 O), Zn at 1.88 Å (4 O), In at 2.15 Å (6 O), In at 2.61 Å (7 O)", "from_the_defect_Å": 2.95, "in_the_perfect_film": "Ga at 1.83 Å (4 O), Zn at 1.88 Å (4 O), In at 2.14 Å (6 O), In at 2.63 Å (7 O)", "moved_from_there_Å": 0.02, "spin_in_s,_p_and_d": {"r²SCAN": "0.005 0.056 0.000", "LAK": "0.005 0.058 0.000", "HSE06": "0.006 0.056 0.000"}, "isotropic_coupling_MHz": {"r²SCAN": -47.8, "LAK": -49.4, "HSE06": -48.0}, "principal_values_MHz": {"r²SCAN": [-36.2, -36.4, -70.8], "LAK": [-38.0, -38.5, -71.5], "HSE06": [-36.5, -36.6, -71.1]}}, {"nucleus": "⁶⁹Ga of atom 32", "neighbours": "O at 1.88, 1.89, 1.90 and 2.04 Å; nearest metal Zn at 3.01 Å", "from_the_defect_Å": 1.94, "in_the_perfect_film": "O at 1.86, 1.91, 1.91, 1.92 and 2.25 Å; nearest metal In at 3.08 Å", "moved_from_there_Å": 0.12, "spin_in_s,_p_and_d": {"r²SCAN": "0.011 0.021 0.010", "LAK": "0.009 0.018 0.010", "HSE06": "0.011 0.022 0.010"}, "isotropic_coupling_MHz": {"r²SCAN": 196, "LAK": 172, "HSE06": 197}, "principal_values_MHz": {"r²SCAN": [177, 179, 231], "LAK": [151, 154, 211], "HSE06": [177, 179, 234]}}, {"nucleus": "⁶⁷Zn of atom 67", "neighbours": "O at 1.88, 1.89, 2.03 and 2.04 Å; nearest metal In at 2.79 Å", "from_the_defect_Å": 4.38, "in_the_perfect_film": "O at 1.88, 1.89, 2.04 and 2.05 Å; nearest metal In at 2.79 Å", "moved_from_there_Å": 0.01, "spin_in_s,_p_and_d": {"r²SCAN": "0.002 0.002 0.001", "LAK": "0.002 0.002 0.001", "HSE06": "0.002 0.002 0.001"}, "isotropic_coupling_MHz": {"r²SCAN": 11.1, "LAK": 10.3, "HSE06": 9.5}, "principal_values_MHz": {"r²SCAN": [10.5, 10.7, 12.1], "LAK": [9.7, 9.9, 11.3], "HSE06": [9.0, 9.1, 10.4]}}, {"nucleus": "¹¹⁵In of atom 13", "neighbours": "O at 2.01, 2.04, 2.11 and 2.12 Å; nearest metal Ga at 3.05 Å", "from_the_defect_Å": 2.68, "in_the_perfect_film": "O at 2.03, 2.08, 2.09, 2.21 and 2.42 Å; nearest metal Ga at 3.11 Å", "moved_from_there_Å": 0.26, "spin_in_s,_p_and_d": {"r²SCAN": "-0.002 -0.002 0.002", "LAK": "-0.003 -0.003 0.002", "HSE06": "-0.002 -0.002 0.002"}, "isotropic_coupling_MHz": {"r²SCAN": -70.4, "LAK": -82.3, "HSE06": -64.8}, "principal_values_MHz": {"r²SCAN": [-66.8, -71.3, -73.0], "LAK": [-78.4, -83.1, -85.3], "HSE06": [-60.6, -66.0, -67.8]}}], "ESR_pattern's_standard_deviation_mT": {"whole": {"r²SCAN": 73.1, "LAK": 75.1, "HSE06": 73.9}, "without_the_nucleus_that_adds_most": {"r²SCAN": 11.7, "LAK": 11.5, "HSE06": 11.1}}, "run_times": ["r²SCAN single point with spin, and hyperfine couplings, in VASP (167 atoms): 1,839 s on 16 vCPUs (AMD EPYC).", "LAK single point with spin, and hyperfine couplings, in VASP (167 atoms): 1,794 s on 16 vCPUs (Intel Xeon).", "HSE06 single point with spin, and hyperfine couplings, in VASP (167 atoms): 3,618 s on 32 vCPUs (Intel Xeon)."]}